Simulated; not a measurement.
{"formula": "KCr5Te8", "space_group": "C2/m", "property": "orbital make-up of the electronic states", "method": {"name": "r²SCAN+rVV10, with Löwdin's projections of the states", "program": "our DFT code", "known_error": "In our tests on 61 crystals, our DFT code and VASP agreed within 0.05 eV on a centre and 1 point on a share nine times in ten, but another choice of orbitals often changes a share by 10 to 60% of itself, and typically moves a centre by 0.1 eV, or by 0.3 for an early metal's d and 0.7 for a metal's p."}, "notes": ["Our DFT code projects the states on free atoms' orbitals, made orthogonal by Löwdin's method, and our own script averages over energy, so counts and shares are approximate.", "A shell's centre is the mean energy of the middle 80% of its filled states, over all its element's atoms, and its marks are the means around their 10% and 90% points. Its count includes its share of the bonds, so a formally empty shell has one too.", "Energies are from the Fermi level, and states are counted down to −17 eV. A shell may have gaps between its marks, so its centre is a mean and needn't be a level. Weight in a distant band can pull a mark far out, and the centre too.", "Densities of states are of both spins, and are converged to about 5%, except beside narrow peaks and in dips. Those at the Fermi level are averaged over about 0.1 eV, so beside a steep edge they take in its tail.", "The empty d shell of K isn't projected on, though those of Ca, Sr and Ba are. So the other atoms' figures take in part of that weight, and can read up to about a fifth higher than they would beside one of those three.", "The rest of the states lies in shells that aren't named, such as most elements' outer s, or in no orbital, as between the atoms. Most metals' empty p shells aren't projected on, so their neighbours' counts and shares take in part of that weight.", "These states are calculated without spin–orbit coupling, which would split Te 5p.", "The remaining notes are on the crystal's structure and ground state.", "r²SCAN+rVV10 can give a metal moments that are too large, or that the real one lacks, and can choose the wrong order.", "r²SCAN's large moments on Cr made several metals' volumes over 5% too large in our tests."], "structure": {"cell": {"a": 20.416, "b": 3.983, "c": 9.587, "beta": 104.84}, "sites": [["K", "2a", 0, 0, 0], ["Cr", "2d", 0, 0.5, 0.5], ["Cr", "4i", 0.158, 0, 0.4792], ["Cr", "4i", 0.2043, 0, 0.8319], ["Te", "4i", 0.0738, 0, 0.6585], ["Te", "4i", 0.2616, 0, 0.3436], ["Te", "4i", 0.3307, 0, 0.0078], ["Te", "4i", 0.4149, 0, 0.6795]], "relaxed_in": "r²SCAN+rVV10", "starting_structure": "a calculated one from the Materials Project"}, "values": {"filled_shells": {"K 3p": {"electrons_per_atom": 6.0, "centre_eV": -15.11, "lower_mark_eV": -15.2, "upper_mark_eV": -15.1}, "Cr 3d": {"electrons_per_atom": 4.9, "centre_eV": -2.39, "lower_mark_eV": -4.4, "upper_mark_eV": -1.3}, "Te 5s": {"electrons_per_atom": 1.8, "centre_eV": -11.37, "lower_mark_eV": -12.3, "upper_mark_eV": -9.0}, "Te 5p": {"electrons_per_atom": 4.5, "centre_eV": -2.98, "lower_mark_eV": -5.0, "upper_mark_eV": -1.1}}, "states_at_the_fermi_level_per_eV_per_atom": 0.25, "mean_states_per_eV_per_atom_in_ranges_from_the_fermi_level": {"−1.5 to 0 eV": 0.47, "−0.3 to 0 eV": 0.18, "0 to 0.3 eV": 0.26, "0 to 1.5 eV": 0.4}, "shares_at_the_fermi_level_percent": {"Te 5p": 54, "Cr 3d": 38, "Te 5s": 3, "the rest": 4}, "states_at_the_fermi_level_per_eV_per_atom_of_its_element": {"Cr 3d": 0.27, "Te 5s": 0.014, "Te 5p": 0.23}}, "ground_state": {"method": "r²SCAN+rVV10", "program": "our DFT code", "energy_above_hull_meV_per_atom": 0, "magnetic_order": "ferromagnetic"}, "notes_on_the_results": {"notes": ["Within 1.5 eV of the Fermi level the density of states, per eV and atom and averaged over about 0.1 eV, is highest (1.15) at the lower end of that range. Within 1.5 eV of the Fermi level it is lowest (0.17) at −0.15 eV."]}, "run_times": {"this_property": ["Our DFT code, r²SCAN+rVV10 single point with density of states (14 atoms, 324 k-points, 2,023-point k-mesh for the density of states, spin-polarised): 6.4 min on 16 vCPUs (AMD EPYC)."]}}